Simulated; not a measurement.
{"formula": "Cs3CuCd2F9", "space_group": "C2/m", "property": "electric field gradients and quadrupole couplings", "method": {"name": "r²SCAN+U (U = 3 eV on Cu)", "program": "dft", "known_error": "In our tests on 74 crystals, none a known magnet or with a U, 83 quadrupole couplings lay typically 10% from the measured ones, but small ones can be far off, and in four salts with nearly degenerate d orbitals Fe's Mössbauer splittings were mostly 1.6 to 3 times too large."}, "notes": ["The gradients are for atoms at rest. Vzz is the tensor's principal value of largest size. A coupling is the size of eQVzz/h, for the isotope's tabulated quadrupole moment Q (Stone, IAEA, INDC(NDS)-0833, 2021). A site's number counts its element's sites in the structure's order.", "The gradients are those of the magnetic state, whose order, uneven filling of the orbitals or slight distortion can give a site a gradient or an asymmetry that the structure's symmetry forbids. Where it makes a site's atoms differ, the largest is given. An NQR line leaves out the hyperfine field of that order, which would split it.", "The remaining notes are on the crystal's structure and ground state.", "In our tests on five chlorides and bromides, the gap in r²SCAN with a U was up to 1.5 eV too narrow. We have tested no fluoride, whose gap may be several eV too narrow.", "r²SCAN+U can choose the wrong magnetic order, or give one to a crystal that really has none.", "With a U, an order of the d orbitals can distort a crystal far more than it really does."], "caution": "Some of these results are doubtful; see the notes after them.", "structure": {"cell": {"a": 10.912, "b": 6.111, "c": 7.616, "beta": 92.37}, "sites": [["Cs", "2a", 0, 0, 0], ["Cs", "4i", 0.3299, 0, 0.6664], ["Cu", "2c", 0, 0, 0.5], ["Cd", "4i", 0.3386, 0, 0.1762], ["F", "2b", 0, 0.5, 0], ["F", "4e", 0.25, 0.25, 0], ["F", "4i", 0.1758, 0, 0.3348], ["F", "8j", 0.072, 0.2281, 0.6526]], "relaxed_in": "r²SCAN+U (U = 3 eV on Cu)", "starting_structure": "a calculated one from the Alexandria database"}, "values": {"sites": {"Cs1": {"Vzz_1e21_V_per_m2": -2.09, "asymmetry": 0.65, "isotope": "133Cs", "quadrupole_coupling_size_MHz": 0.173, "highest_NQR_line_MHz": 0.035}, "Cs2": {"Vzz_1e21_V_per_m2": 1.98, "asymmetry": 0.87, "isotope": "133Cs", "quadrupole_coupling_size_MHz": 0.164, "highest_NQR_line_MHz": 0.032}, "Cu": {"Vzz_1e21_V_per_m2": -25.1, "asymmetry": 0.02, "Vzz_axis": "at 90° to its shortest bond (to F)", "isotope": "63Cu", "quadrupole_coupling_size_MHz": 134, "highest_NQR_line_MHz": 66.8}, "Cd": {"Vzz_1e21_V_per_m2": -3.52, "asymmetry": 0.17}, "F1": {"Vzz_1e21_V_per_m2": 9.64, "asymmetry": 0.01}, "F2": {"Vzz_1e21_V_per_m2": 9.0, "asymmetry": 0.01}, "F3": {"Vzz_1e21_V_per_m2": 8.2, "asymmetry": 0.0}, "F4": {"Vzz_1e21_V_per_m2": 11.9, "asymmetry": 0.05}}}, "ground_state": {"method": "r²SCAN+U", "program": "dft", "energy_above_hull_meV_per_atom": 13, "magnetic_order": "antiferromagnetic"}, "notes_on_the_results": {"notes": ["By Löwdin's projections, Cu's d orbitals hold 9.15 electrons, and dxy + dx²−y² − (dxz + dyz)/2 − dz² is −0.79, with z along the axis of Vzz. These counts move charge from anions to cations, so they compare only between sites with like neighbours, and to about 0.03 electron. A positive imbalance makes Vzz more positive, but uneven p orbitals, which aren't counted, often outweigh it.", "Where the asymmetry is near 1, Vzz's sign and axis say little.", "The remaining notes are on the crystal's structure and ground state.", "The crystal's relaxation began in space group P-3m1 with 15 atoms in the primitive cell, and didn't keep that symmetry.", "The electrons with a U may settle in several states, and this is the lowest that a search found in this cell."]}, "run_times": {"this_property": ["r²SCAN+U single point with electric field gradients (30 atoms, 72 k-points, spin-polarised): 66 s on 16 vCPUs (Intel Xeon).", "r²SCAN+U single point (30 atoms, 72 k-points, spin-polarised): 63 s on 16 vCPUs (Intel Xeon).", "Together these used 34 vCPU-minutes."]}}